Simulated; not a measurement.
{"formula": "Co3SnN", "space_group": "Fd-3m", "property": "magnetic ground state among collinear orders", "method": {"name": "r²SCAN", "program": "dft", "known_error": "On metals of V to Ni other than oxides and halides in our tests, it told rightly whether a magnet has a net moment or is an antiferromagnet in 82 of 96, made strong magnets' net moments 14% too large on average, and gave moments to 13 of 22 that have no magnetic order. Its competing phases and elements may have used any of our builds. Put on one zero, their energies agreed within 0.13 meV per atom in nine of ten, but about one magnetic run in fifty ended in another state."}, "notes": ["The moments are spins alone, and a site's is that within a sphere whose radius is about 0.4 of its atom's shortest bond.", "The values with spin–orbit coupling rest on a further run, with no atom moved and the spins started along c. All the others leave it out.", "Plain r²SCAN's moments in the antiferromagnetic metals that we tested were about right where the measured ones are large, but 1 to 2 μB too high where those are about 2 μB or less. Plain r²SCAN also gives moments, small or large, to many metals that have no magnetic order.", "r²SCAN puts the magnetic metals Cr, Fe and Co too low in energy beside many of their compounds, so this crystal's energy above the hull may be too high."], "caution": "Some of these results are doubtful; see the notes after them.", "structure": {"origin_choice": 2, "cell": {"a": 9.965}, "sites": [["Co", "48f", 0.4364, 0.125, 0.125], ["Sn", "16c", 0, 0, 0], ["N", "16d", 0.5, 0.5, 0.5]], "relaxed_in": "r²SCAN", "starting_structure": "a calculated one from the Open Quantum Materials Database"}, "values": {"magnetic_order": "antiferromagnetic", "kind_of_order_is_decided_in_this_method": true, "net_moment_μB_per_formula_unit": 0.0, "site_moments_μB": {"Co": [0.82, -0.82, 0.71, -0.71]}, "with_spin_orbit": {"sizes_of_spin_moments_μB": {"Co": {"from": 0.7, "to": 0.82}}}, "without_it_on_the_same_k_points": {"sizes_of_spin_moments_μB": {"Co": {"from": 0.7, "to": 0.82}}}, "list_of_orders": [{"order": "spins opposed in 2/3 of the Co–Co pairs at 2.64 Å, 1/3 at 2.65 Å, none of the other Co–Co pairs at 3.73 Å and all of the bridged Co–Co pairs at 3.74 Å", "energy_meV_per_magnetic_atom": -22}, {"order": "the ground state's order (spins opposed in 2/3 of the Co–Co pairs at 2.64 Å, 1/3 at 2.65 Å, 1/3 of the other Co–Co pairs at 3.73 Å and all of the bridged Co–Co pairs at 3.74 Å)", "energy_meV_per_magnetic_atom": -21}, {"order": "spins opposed in all of the Co–Co pairs at 2.64 Å, none at 2.65 Å, none of the other Co–Co pairs at 3.73 Å and all of the bridged Co–Co pairs at 3.74 Å (0.9 μB on only 2/3 of the Co)", "energy_meV_per_magnetic_atom": -17.1}, {"order": "parallel spins", "energy_meV_per_magnetic_atom": 0}]}, "ground_state": {"method": "r²SCAN", "program": "dft", "energy_above_hull_meV_per_atom": 42}, "notes_on_the_results": {"notes": ["By their coarse meshes of k-points, the list's energies can be several meV off.", "Spins are opposed in 1/3 of the Co–Co pairs at 2.64 Å and in 2/3 at 2.66 Å. The pairs that N bridges at over 140° are Co–N–Co at 3.74 Å (180°), all opposed.", "This is the lowest state found from 27 collinear starts. The list's distances and energies, per Co, are from rougher runs with fewer k-points, on the structure relaxed from parallel spins. With the two compared states relaxed and with the full k-points, this state lies 22 meV per Co below parallel spins. The order that is lowest in the list ends 0.2 meV per Co above this one. The list leaves out further states, from −3.8 up.", "By our own fit to the orders' energies, the couplings compete. So a non-collinear order, which this search leaves out, may be lower.", "In its magnetic order, a distortion strains the crystal by up to 0.3% and shifts atoms by up to 0.01 Å, which is averaged out in the structure that is given."]}}